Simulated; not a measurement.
{"formula": "InAlVF6", "space_group": "P312", "property": "magnetic ordering temperature, exchange couplings and magnons", "method": {"name": "r²SCAN+U (U = 1 eV on V) fit to collinear orders' energies, with a classical Monte Carlo", "program": "The DFT code and UppASD 6.0.2", "known_error": "On oxides and fluorides with a U it was mostly too low, and came within a quarter of the measured ordering temperature for 7 of 9 in our first test but only 1 of 11 in a second, where it gave 0.1 to 2 times the measured one, and it was far too high for a ferromagnetic iodide."}, "notes": ["These values belong to the calculated collinear order, which may well not be the real one, and another order would have others.", "The couplings are from the energies of collinear orders, with the relaxed crystal held. 16 runs were made, in cells of up to 36 atoms. The k-meshes have 18 to 48 points.", "The model leaves out anisotropy, which can hold a collinear order against a small gain.", "The Curie–Weiss temperature is much rougher than an ordering temperature, and can have the wrong sign where couplings compete.", "A coupling's neighbours are the number of such pairs that an atom of its first site has, on average.", "With the same couplings, quantum spins S would have mean-field and Curie–Weiss temperatures (S + 1)/S times as large as these classical ones.", "With a U the couplings and magnons may still be too strong. Classical spins order too low, which can hide that in the temperature.", "The remaining notes are on the crystal's structure and ground state.", "In our tests on five chlorides and bromides, the gap in r²SCAN with a U was up to 1.5 eV too narrow. We have tested no fluoride, whose gap may be several eV too narrow.", "r²SCAN+U can choose the wrong magnetic order, or give one to a crystal that really has none."], "caution": "Some of these results are doubtful; see the notes after them.", "structure": {"cell": {"a": 5.258, "c": 5.931}, "sites": [["In", "1a", 0, 0, 0], ["Al", "1d", "1/3", "2/3", 0.5], ["V", "1f", "2/3", "1/3", 0.5], ["F", "6l", 0.0386, 0.3905, 0.3278]], "relaxed_in": "r²SCAN+U (U = 1 eV on V)", "starting_structure": "a calculated one from the Alexandria database"}, "values": {"curie_temperature_K": null, "mean_field_temperature_K": null, "curie_weiss_temperature_K": -1.4, "model_keeps_the_order": false, "magnon_bandwidth_meV": null, "mean_spins_with_what_they_induce_μB": {"V": 3.0}, "chief_couplings": [{"pair": "V–V", "distance_Å": 5.26, "neighbours": 6, "J_meV": -0.06}, {"pair": "V–V", "distance_Å": 5.93, "neighbours": 2, "J_meV": 0.0}, {"pair": "V–V", "distance_Å": 7.93, "neighbours": 12, "J_meV": 0.0}]}, "ground_state": {"method": "r²SCAN+U", "program": "dft", "energy_above_hull_meV_per_atom": 60, "magnetic_order": "ferromagnetic", "kind_of_order_is_decided_in_this_method": false}, "notes_on_the_results": {"notes": ["They are fitted to E = −Σ J e·e over pairs of unit vectors, so a positive J favours parallel spins. There are 5 couplings, out to 9.1 Å, which take in those of longer bonds. Of the couplings, 1 is too small to tell from none, and taken as none. The fit misses the energies by 0.00 meV per spin, where those energies span 0.25 meV per spin. One of the orders lies 0.25 meV per spin below the calculated order.", "All of one atom's couplings add up to: V −0.36 meV.", "Cooled in UppASD, the model ends in a spiral with a period of about 7.2 Å, 0.28 meV per spin below this order. In that state the V–V pairs at 5.26 Å that are parallel in this order have a mean cosine of −0.50, and the V–V pairs at 7.93 Å that are parallel in this order have a mean cosine of +0.25.", "In a classical Monte Carlo (UppASD) the cooled state orders at 0.32 K, against 0.74 K in mean field. Since that state isn't the collinear order that was calculated, neither of its temperatures is given as a value.", "The remaining notes are on the crystal's structure and ground state.", "The magnetic order is undecided, since the lowest states are too close to rank with confidence.", "The gap depends on the order: in r²SCAN+U and on the same k-points, another state, with opposed spins and no net moment, has a gap that is 0.06 eV wider."]}, "run_times": {"this_property": ["r²SCAN+U single point, 6 runs (18 atoms, spin-polarised): from 12 s (48 k-points) to 25 s (36 k-points) on 4 vCPUs (AMD EPYC), summing to 1.9 min.", "r²SCAN+U single point, 10 runs (36 atoms, spin-polarised): from 14 s (18 k-points) to 28 s (24 k-points) on 16 vCPUs (AMD EPYC), summing to 3.1 min.", "UppASD, classical Heisenberg Monte Carlo temperature scan with the model's ground state (1 spin and 10 couplings per cell, supercells of some thousands of spins): 30 s on 16 vCPUs (AMD EPYC).", "Together these used 65 vCPU-minutes."]}}